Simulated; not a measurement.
{"formula": "GdMgAg", "space_group": "P-62m", "property": "plasma frequency and Fermi velocity", "method": {"name": "r²SCAN", "program": "The DFT code and BoltzTraP2 26.3.1", "known_error": "In our tests on 28 metals, its plasma frequencies missed the measured ones by 13% in the median and were mostly too high, most of all in the magnets Fe and FeSn, at 1.7 and 2.6 times the measured."}, "notes": ["BoltzTraP2 interpolated the bands from 2684 irreducible k-points. The sums over the Fermi surface are at 300 K, without spin–orbit coupling, averaged over magnetic domains. The plasma frequency is Drude's, unscreened. All electrons are taken to have one mean free path λ, which isn't calculated. Correlations that make electrons heavier are left out.", "These are the figures of the magnetic order that is given, and can change much with that order.", "The remaining notes are on the crystal's structure and ground state.", "r²SCAN can choose the wrong magnetic order in a metal."], "caution": "The crystal's structure or ground state is in some doubt; see the notes after the results.", "structure": {"cell": {"a": 7.59, "c": 4.317}, "sites": [["Gd", "3f", 0.4153, 0, 0], ["Mg", "3g", 0.7588, 0, 0.5], ["Ag", "1a", 0, 0, 0], ["Ag", "2d", "1/3", "2/3", 0.5]], "relaxed_in": "r²SCAN", "starting_structure": "a calculated one from the Open Quantum Materials Database"}, "values": {"plasma_frequency_eV": 1.97, "rms_fermi_velocity_1e5_m_per_s": 2.38, "resistivity_times_mean_free_path_1e-16_ohm_m2": 34.6, "lowest_plasma_frequency_eV": 1.77, "highest_plasma_frequency_eV": 2.31, "resistivity_times_mean_free_path_along_best_axis_1e-16_ohm_m2": 26.9, "resistivity_times_mean_free_path_along_worst_axis_1e-16_ohm_m2": 40.4}, "ground_state": {"method": "r²SCAN", "program": "dft", "energy_above_hull_meV_per_atom": 0, "magnetic_order": "antiferromagnetic", "kind_of_order_is_decided_in_this_method": false}, "notes_on_the_results": {"notes": ["The plasma frequency is 1.77 eV in the ab plane and 2.31 along c, with a root mean square of 1.97. On their own k-mesh, these sums have 0.63 states per eV and atom at the Fermi level.", "The resistivity times λ is 40.4 × 10⁻¹⁶ Ω m² in the ab plane and 26.9 along c, with a harmonic mean of 34.6.", "The remaining notes are on the crystal's structure and ground state.", "The magnetic order is undecided, since the lowest states are too close to rank with confidence.", "In its magnetic order, a distortion strains the crystal by up to 0.6% and shifts atoms by up to 0.02 Å, which is averaged out in the structure that is given."]}, "run_times": {"this_property": ["r²SCAN single point with band energies, 14 runs (18 atoms, 288 k-points, spin-polarised): from 2.7 min (bands at 50 k-points) to 7.9 min (bands at 537 k-points) on 16 vCPUs (AMD EPYC), summing to 82 min.", "BoltzTraP2, band interpolation and Boltzmann transport, 5 runs (18 atoms, 20 bands): from 4 s (50 irreducible k-points) to 34 s (2,684 irreducible k-points) on 4 vCPUs, summing to 55 s.", "Together these used 22 vCPU-hours."]}}